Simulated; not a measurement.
{"guest": "Rh", "face": "C54-TiSi₂(111)", "about": "Rh in place of Si, from the face inwards. That bears on whether it gathers at the face of a growing film of TiSi2, or is buried in it. The face was cut from the crystal with a = 4.81, b = 8.27, c = 8.54 Å, with Si outermost.", "method": "Plane-wave PAW DFT in VASP 6.6.1, with its usual datasets at 450 eV. rev-vdW-DF2 made the structures, from the proposals of the learned potential PET-MAD. RPBE, BEEF-vdW and r²SCAN+rVV10 are single points on those, with all lengths scaled to each one's own lattice. The face is an ideal one, in a small cell with no other defect, and energies are electronic unless they say otherwise. The slab is Ti18Si36, 10.6 Å thick with its lowest 15 atoms held, in a cell of 0.68 nm² by 24.4 Å. Its k-mesh is 3×2 shifted for structures and 5×4 shifted for energies, which are extrapolated from a Gaussian smearing of 0.2 eV, and have a dipole correction. The slab's runs have no spin, and each state was tested for a magnet from one start in rev-vdW-DF2. As the clean slab relaxed, an atom moved by 1.07 Å from the ideal cut. Against rev-vdW-DF2's, lengths are +0.7% in RPBE, -0.1% in BEEF-vdW, -0.4% in r²SCAN+rVV10. The guest is counted from solid Rh, and the atom that it replaces from solid Si, which needn't be in equilibrium with this compound.", "search": "One Si atom was replaced in each of 4 of its planes. At each site, PET-MAD relaxed 32 starts up to 1.5 Å off the site, and DFT the lowest one or two that stayed within 2.4 Å of it and left the other atoms on theirs. Any structure in which whole planes of the film had slid was set aside, even if lower, since these values are for the unfaulted film. The guest may be lower between the atoms, on top of the face, or where a neighbour has filled the site, none of which is sought here, and nor is any barrier.", "known_errors": ["Our check against measurements, mostly quoted ones, had only lone atoms in pure metals, with no halogen and only two on a lattice site. It added the interstitials' zero-point energies. For the deepest H's energy against the enthalpy of solution in the bulk, in 14 cases (H), rev-vdW-DF2 was off by a mean 0.11 eV (24% of their mean size), and by 21% in the changes between them, which met our mark. The first figure is 42% in RPBE, 52% in BEEF-vdW and 23% in r²SCAN+rVV10. For the face's state against the deepest, beside the enthalpy of segregation, in 15 cases (C, S, Si and H), rev-vdW-DF2 was off by a mean 0.29 eV (23% of their mean size), and by 56% in the changes between them, which missed our mark. The first figure is 25% in RPBE, 25% in BEEF-vdW and 30% in r²SCAN+rVV10. Those on a lattice site were off by 0.70 eV (50%) and 0.75 eV (79%), against measurements that we had marked beforehand as weak.", "In random samples, the differences between a case's states and tops moved by a mean 0.01 eV (1% of their mean size) and at most 0.10 eV, in 174 cases, with two more k-points each way in rev-vdW-DF2. Lone atoms' formation energies then moved by a mean 0.01 eV (1% of their mean size) and at most 0.14 eV, in 171 cases. The Bader charges' grid wasn't tested.", "Our DFT code, a second code with its own datasets, differed on the energies between states and tops by a mean 0.02 eV (1% of their mean size) and at most 0.14 eV, in 122 cases, and in r²SCAN+rVV10 by a mean 0.02 eV (1% of their mean size) and at most 0.15 eV, in 122 cases. It didn't repeat the formation energies.", "On lattice sites, a larger slab moved those differences in rev-vdW-DF2 by a mean 0.11 eV (13% of their mean size) and at most 0.53 eV, in 18 cases, and the formation energies by a mean 0.09 eV (5% of their mean size) and at most 0.59 eV, in 20 cases.", "Between the atoms, a larger slab moved those differences in rev-vdW-DF2 by a mean 0.08 eV (4% of their mean size) and at most 0.37 eV, in 9 cases, and the formation energies by a mean 0.05 eV (4% of their mean size) and at most 0.20 eV, in 9 cases.", "With three times the starts, on the same potential, 1 of 119 states and 1 of 15 tops were new or over 0.05 eV lower."], "sites": [{"site_under_the_outermost_atoms_Å": 0.0, "the_guest_lies": "in the site", "formation_energy_eV": {"rev-vdW-DF2": 0.41, "RPBE": 0.2, "BEEF-vdW": 0.25, "r²SCAN+rVV10": 0.43, "range": "0.23 eV, 71% of their mean size", "signs": "agree"}, "energy_over_that_at_4.4_Å_eV": {"rev-vdW-DF2": -0.11, "RPBE": -0.19, "BEEF-vdW": -0.28, "r²SCAN+rVV10": -0.05, "range": "0.23 eV, 146% of their mean size", "signs": "agree"}, "in_rev-vdW-DF2": {"move_off_the_site_Å": 0.22, "height_over_the_clean_face's_outermost_atoms_Å": -0.13, "nearest_neighbours_Å": {"Si": [2.28, 2.33], "Ti": [2.55, 2.57, 3.02]}, "bader_charge_e": -1.17, "largest_move_of_a_film_atom_Å": 0.25, "it_and_its_neighbours_Å": "Rh 0.00 0.00 -0.13; Si 0.00 0.01 -2.41; Si 0.19 2.31 -0.42; Ti 1.57 -1.81 -1.00; Ti -2.15 1.14 -0.96; Ti -1.60 -1.95 -1.79"}}, {"site_under_the_outermost_atoms_Å": 0.6, "the_guest_lies": "beside or over the vacancy, rather than in it", "formation_energy_eV": {"rev-vdW-DF2": 0.52, "RPBE": 0.34, "BEEF-vdW": 0.54, "r²SCAN+rVV10": 0.39, "range": "0.20 eV, 45% of their mean size", "signs": "agree"}, "energy_over_that_at_4.4_Å_eV": {"rev-vdW-DF2": 0.0, "RPBE": -0.05, "BEEF-vdW": 0.01, "r²SCAN+rVV10": -0.08, "range": "0.09 eV, of values near zero", "signs": "too near zero to tell"}, "in_rev-vdW-DF2": {"move_off_the_site_Å": 1.07, "height_over_the_clean_face's_outermost_atoms_Å": -1.66, "nearest_neighbours_Å": {"Si": [2.27, 2.35, 2.38, 2.54], "Ti": [2.56, 2.61, 2.61, 2.7]}, "bader_charge_e": -1.66, "largest_move_of_a_film_atom_Å": 0.32, "it_and_its_neighbours_Å": "Rh 0.00 0.00 -1.66; Si 0.98 1.23 -3.30; Si 0.09 -2.24 -2.39; Si -1.64 0.00 -3.39; Si 0.12 -1.96 -0.05; Ti -2.22 -1.00 -0.86; Ti -1.49 2.14 -1.77; Ti 2.40 -1.04 -1.68; Ti 1.66 2.02 -0.96"}}, {"site_under_the_outermost_atoms_Å": 3.1, "the_guest_lies": "in the site", "formation_energy_eV": {"rev-vdW-DF2": 0.23, "RPBE": 0.1, "BEEF-vdW": 0.21, "r²SCAN+rVV10": 0.14, "range": "0.13 eV, 76% of their mean size", "signs": "agree"}, "energy_over_that_at_4.4_Å_eV": {"rev-vdW-DF2": -0.29, "RPBE": -0.29, "BEEF-vdW": -0.31, "r²SCAN+rVV10": -0.34, "range": "0.05 eV, 16% of their mean size", "signs": "agree"}, "in_rev-vdW-DF2": {"move_off_the_site_Å": 0.07, "height_over_the_clean_face's_outermost_atoms_Å": -3.07, "nearest_neighbours_Å": {"Si": [2.5, 2.53, 2.55, 2.58, 2.7], "Ti": [2.65, 2.65, 2.82, 2.86, 2.86]}, "bader_charge_e": -1.02, "largest_move_of_a_film_atom_Å": 0.19, "it_and_its_neighbours_Å": "Rh 0.00 0.00 -3.07; Si -2.29 -0.94 -3.44; Si -0.70 -0.77 -0.76; Si 1.58 1.97 -3.36; Si -1.42 1.79 -4.28; Ti -0.13 -2.05 -4.74; Ti 0.89 1.18 -0.86; Si 2.16 -1.00 -4.33; Ti 0.74 0.94 -5.62; Ti -2.28 1.06 -1.71; Ti 1.55 -1.95 -1.66"}}, {"site_under_the_outermost_atoms_Å": 4.4, "the_guest_lies": "in the site", "formation_energy_eV": {"rev-vdW-DF2": 0.52, "RPBE": 0.39, "BEEF-vdW": 0.53, "r²SCAN+rVV10": 0.48, "range": "0.14 eV, 29% of their mean size", "signs": "agree"}, "in_rev-vdW-DF2": {"move_off_the_site_Å": 0.49, "height_over_the_clean_face's_outermost_atoms_Å": -3.99, "nearest_neighbours_Å": {"Si": [2.4, 2.44, 2.53, 2.6, 2.63], "Ti": [2.58, 2.67, 2.89, 2.92]}, "bader_charge_e": -1.12, "largest_move_of_a_film_atom_Å": 0.29, "it_and_its_neighbours_Å": "Rh 0.00 0.00 -3.99; Si 0.89 1.49 -2.33; Si 1.63 -1.56 -3.08; Si -0.07 -1.61 -5.95; Ti -2.38 -0.63 -4.74; Si -2.04 1.36 -3.12; Si -0.74 -2.47 -3.46; Ti -0.69 -0.53 -1.47; Ti 2.31 -0.67 -5.60; Ti 1.61 2.34 -4.66"}}], "doubts": ["Some of these results are doubtful; see the notes after them."], "notes_on_the_results": {"doubts": ["The state at 0.6 Å isn't the lowest that was found. A structure with one of the film's atoms moved by over 1.5 Å lies 0.72 eV lower, in rev-vdW-DF2 on the structures' mesh, and such structures weren't sought for themselves."]}, "run_times": ["rev-vdW-DF2 single points on a crystal at several volumes in VASP, 3 runs (1 to 6 atoms): 361 to 784 s each on 16 vCPUs (AMD EPYC).", "RPBE single points on a crystal at several volumes in VASP, 3 runs (1 to 6 atoms): 23 to 281 s each on 16 vCPUs (AMD EPYC, Intel Xeon).", "BEEF-vdW single points on a crystal at several volumes in VASP, 3 runs (1 to 6 atoms): 242 to 917 s each on 16 vCPUs (AMD EPYC, Intel Xeon).", "r²SCAN+rVV10 single points on a crystal at several volumes in VASP, 3 runs (1 to 6 atoms): 82 to 1,004 s each on 16 vCPUs (AMD EPYC).", "a search with the learned potential PET-MAD, 5 runs (54 atoms): 52 to 76 s each on 16 vCPUs (AMD EPYC).", "rev-vdW-DF2 relaxation of a slab in VASP, with the learned potential PET-MAD choosing the steps, 8 runs (54 atoms): 364 to 732 s each on 16 vCPUs (AMD EPYC, Intel Xeon).", "rev-vdW-DF2 single point on a slab in VASP, with Bader's charges by critic2, 5 runs (54 atoms): 499 to 744 s each on 16 vCPUs (AMD EPYC, Intel Xeon).", "RPBE, BEEF-vdW and r²SCAN+rVV10 single points on a slab in VASP, 5 runs (54 atoms): 1,650 to 3,782 s each on 16 vCPUs (AMD EPYC, Intel Xeon).", "rev-vdW-DF2 test for spin in VASP, 5 runs (54 atoms): 725 to 1,102 s each on 16 vCPUs (AMD EPYC)."]}